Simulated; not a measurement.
{"formula": "TiCoRhGa", "space_group": "F-43m", "property": "Bader charges", "method": {"name": "r²SCAN, with Bader's analysis of the density", "program": "our DFT code", "known_error": "In our tests on over 100 crystals, our DFT code's and VASP's mean charges of an element differed by 0.01 e in the median, and by about 0.3 e at most, in perchlorates, where our DFT code's match a calculation with all the electrons."}, "notes": ["A Bader charge is not an oxidation state: in a salt it's usually smaller, and in an alloy it also counts how the atoms share the space.", "Our own script averages the atoms' charges, and gives any maximum of the density on a bond between two like atoms of a non-metal or metalloid to those atoms.", "Electrons between the atoms, as in an electride, count as an atom's unless the density has a maximum there.", "The remaining notes are on the crystal's structure and ground state.", "r²SCAN puts the magnetic metals Cr, Fe and Co too low in energy beside many of their compounds, so one that has been made can seem unstable, most of all where that element is among its competing phases.", "r²SCAN can give a metal moments that are too large, or that the real one lacks, and can choose the wrong order."], "structure": {"cell": {"a": 5.972}, "sites": [["Ti", "4a", 0, 0, 0], ["Co", "4c", 0.25, 0.25, 0.25], ["Rh", "4d", 0.75, 0.75, 0.75], ["Ga", "4b", 0.5, 0.5, 0.5]], "relaxed_in": "r²SCAN", "starting_structure": "a calculated one from the Open Quantum Materials Database"}, "values": {"mean_charges_e": {"Ti": 1.45, "Co": -0.36, "Rh": -1.27, "Ga": 0.18}, "mean_basin_volumes_Å3": {"Ti": 9.2, "Co": 13.2, "Rh": 18.3, "Ga": 12.6}}, "ground_state": {"method": "r²SCAN", "program": "our DFT code", "energy_above_hull_meV_per_atom": 10, "magnetic_order": "antiferromagnetic"}, "run_times": {"this_property": ["Our DFT code, r²SCAN single point with Bader charges (8 atoms, 810 k-points, spin-polarised): 2.4 min on 4 vCPUs (AMD EPYC)."]}}